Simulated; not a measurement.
{"formula": "SrYAgS3", "space_group": "Cmcm", "property": "refractive index and optical absorption", "method": {"name": "r²SCAN by independent particles, moved to HSE06's gap, without excitons, local fields, phonons or spin–orbit coupling", "program": "dft", "known_error": "In our tests on 54 crystals with direct gaps over 1.2 eV, it missed the refractive index measured below the gap by 3% on average, while Abbe numbers were about a quarter too high, and absorption near the edge was often only half the measured."}, "notes": ["The onsets share the error of HSE06's gap. In our tests on 80 compounds of Cu or Ag, HSE06 missed the measured gap by 0.35 eV on average, and was usually too narrow.", "Coordinates of k are in the reciprocal axes of the conventional cell.", "The remaining notes are on the crystal's structure and ground state.", "r²SCAN puts Cu's and Ag's filled d levels too high, so such a compound's gap is typically 0.6 to 1.1 eV too narrow, and can close."], "caution": "The crystal's structure or ground state is in some doubt; see the notes after the results.", "values": {"refractive_index_at_long_wavelengths": 2.41, "electronic_permittivity": 5.79, "refractive_index_at_589_nm": 2.54, "refractive_index_at_589_nm_by_polarisation": {"along a": 2.57, "along b": 2.52, "along c": 2.54}, "birefringence_at_long_wavelengths": 0.047, "birefringence_at_589_nm": 0.055, "abbe_number": 13, "onset_of_direct_absorption_at_1_per_μm_eV": 3.03, "onset_above_band_gap_eV": 0.36, "onset_of_direct_absorption_at_10_per_μm_eV": 3.92, "direct_absorption_at_589_nm_per_μm": 0, "efficiency_of_an_ideal_solar_cell_0.5_μm_thick_by_direct_absorption_percent": 3.8}, "structure": {"cell": {"a": 4.043, "b": 13.286, "c": 10.312}, "sites": [["Ag", "4c", 0, 0.4731, 0.25], ["Sr", "4c", 0, 0.7509, 0.25], ["Y", "4a", 0, 0, 0], ["S", "4c", 0, 0.0874, 0.25], ["S", "8f", 0, 0.3619, 0.0562]], "relaxed_in": "r²SCAN", "starting_structure": "a calculated one from the Open Quantum Materials Database"}, "ground_state": {"method": "r²SCAN", "program": "dft", "energy_above_hull_meV_per_atom": 29, "magnetic_order": "none"}, "notes_on_the_results": {"notes": ["Every transition is moved up by 0.55 eV, which makes the least direct gap 2.88 eV, as in HSE06. The band gap in HSE06 is 2.67 eV, and without phonons nothing is absorbed between the two.", "The transition across r²SCAN's least direct gap, at the zone-boundary point k = (0, 1, 0), is weak: its Kane energy 2|p|²/m is 0.24 eV, as a mean over polarisations (0.08 along a, 0.00 along b and 0.63 along c). That is summed over the 2 transitions within about 0.03 eV of the lowest. The first transition at that point whose mean Kane energy is 1 eV or more lies 1.37 eV higher.", "Some polarisation reaches 1 per μm at 2.96 eV, and each has done so by 3.25 eV. But they don't all reach it at once until 3.49 eV. By axis, it is first reached at 2.99 eV along a, 3.25 eV along b and 2.96 eV along c.", "Up to 10 eV, the mean ε₂, smoothed by 0.1 eV, has a peak of 9.9 at 4.6 eV.", "Sunlight (AM1.5G) offers 4.3 mA/cm² above the band gap of 2.67 eV, of which a film 500 nm thick on a mirror, with no reflection at its front, absorbs 1.8 by direct transitions. With only the radiative loss of a perfect absorber with that gap, a film's efficiency would be 3.8%.", "The remaining notes are on the crystal's structure and ground state.", "Another structure of this formula, one from OQMD in space group C2/m, lies 26 meV per atom below the crystal."]}, "run_times": {"this_property": ["HSE06 single point (12 atoms, 48 k-points): 13 s on 16 vCPUs (AMD EPYC).", "r²SCAN single point with independent-particle optics (12 atoms, 80 k-points, 40-point k-mesh for the optics, 130 bands, k·p interpolation between the k-points): 63 s on 4 vCPUs (AMD EPYC).", "r²SCAN single point with independent-particle optics (12 atoms, 80 k-points, 1 k-point for the optics, 41 empty bands): 15 s on 4 vCPUs (AMD EPYC).", "Together these used 8.7 vCPU-minutes."]}}